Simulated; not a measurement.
{"formula": "La2Zr2O7", "space_group": "Fd-3m", "property": "point defect", "of": {"defect": "interstitial H"}, "method": {"name": "r²SCAN supercell at one k-point, searched from several starting structures in PBEsol, corrected for its size, and set against HSE06's band edges", "program": "VASP 6.6.1, with our DFT code for the band edges and the permittivity, and pydefect 0.10.1 for the correction", "known_error": "Hydrogen's levels were 0.07 eV from measured ones on average in eight semiconductors, though in wide gaps it came out deep where a shallow state is also seen; formation energies were 0.5 eV off for Schottky and Frenkel pairs, nearly all in halides, and a like calculation of neutral oxygen vacancies was 0.8 eV off."}, "notes": ["Charges from +1 to −1 were calculated, in a supercell of 88 atoms whose images lie 10.8 Å apart. There, at one mean-value k-point, away from Γ, VASP relaxed twelve defect structures with PBEsol, and then, with r²SCAN, the best at each charge that the defect held. A relaxation stops, often at its first step in the second functional, once it is predicted to gain under 4 meV more in the first or 8 meV in the second, and that gain is counted. One that runs out of steps may have up to 50 meV left. The size correction (after Kumagai and Oba) uses a static permittivity of 30.", "Only its likeliest places were calculated, so a lower one may have been missed. Only the nearest neighbours are listed, so longer bonds may be left out. HSE06 often makes so wide a gap too narrow, by a few tenths of an eV or, in the widest, by over 2 eV, so levels may lie further from one edge or both than is given, and one just inside the true gap may be missed. The edges' error also passes into the formation energies of charged states, and of those with a shallow or localised carrier.", "The remaining notes are on the crystal's structure and ground state.", "The gap in r²SCAN is typically 20 to 30% too narrow, by our tests."], "caution": "Some of these results are doubtful; see the notes after them.", "values": {"host_band_gap_eV": 5.6, "stable_charges": [1, -1], "further_charges_may_be_stable": true, "transition_levels": [{"charges": "+1/-1", "above_valence_band_eV": 3.29, "below_conduction_band_eV": 2.32}], "formation_energy_with_fermi_level_at_valence_band_top_eV": {"+1": -1.96, "-1": 4.61}, "formation_energy_with_fermi_level_in_mid_gap_eV": 0.84, "growth_for_these_energies": {"favours_the_defect": "most", "chemical_potentials_from_elements_at_0_K_eV": {"H": -0.71}, "in_equilibrium_with": ["H₂ gas at 1000 K and 1 bar"]}}, "structure": {"origin_choice": 2, "cell": {"a": 10.814}, "sites": [["La", "16c", 0, 0, 0], ["Zr", "16d", 0.5, 0.5, 0.5], ["O", "8a", 0.125, 0.125, 0.125], ["O", "48f", 0.4184, 0.125, 0.125]], "relaxed_in": "r²SCAN", "starting_structure": "a measured one from the Crystallography Open Database"}, "ground_state": {"method": "r²SCAN", "program": "our DFT code", "energy_above_hull_meV_per_atom": 0, "magnetic_order": "none"}, "notes_on_the_results": {"notes": ["Aligned by the mean electrostatic potential, HSE06's valence-band top lies 0.73 eV below r²SCAN's, and its conduction-band bottom 0.32 eV above r²SCAN's, whose gap is 4.55 eV with the supercell's settings. Unless it is said below, a deep level stays put while those edges move, so its depth changes by that edge's shift.", "The level (+1/−1) is where those two charges cross, but the charge 0 may be stable between them, since the search for a trapped electron found only one that has at most a quarter of its orbital on any one atom, and whose depth this method can't give. Such a carrier can still be a small polaron that one atom shares with its neighbours. By r²SCAN or r²SCAN+rVV10, with the self-interaction taken out, most that we examined had over two thirds of their orbital on seven atoms. The charge of −1 may not be stable at all, since the state at a charge of 0 may lie lower.", "At a charge of +1, it has 1 O at 0.97 Å. At a charge of −1, it has 4 Zr at 2.21 Å and 6 O at 2.40 Å.", "These further numbers aren't settled. A state at a charge of 0 isn't counted, since a carrier might trap itself more deeply. If it is counted, then by r²SCAN's own states, at +1, 0 and −1, the metastable (+1/0) lies 0.97 eV below the conduction-band bottom. At a charge of 0 the search for a trapped electron found one that is bound by 1.12 eV, but only 22% of it lies on its leading atom. The distortion that traps the electron costs 1.31 eV, so that its light would peak at 3.17 eV.", "H₂ is taken as no richer than at 1000 K and 1 bar, and all else is at 0 K. Steam and hydrogen's other gaseous compounds are counted only as solids at 0 K, so in a crystal that hydrogen reduces easily the true formation energy is higher. With the Fermi level less than 1.96 eV above the valence-band top, or less than 0.99 eV below the conduction-band bottom, its energy is below zero, so it would form until it had pushed the Fermi level back.", "The remaining notes are on the crystal's structure and ground state.", "Learned potentials relaxed some other structures of this formula and put them higher, and DFT didn't calculate them, so one may still be lower."]}, "run_times": {"this_property": ["Our DFT code, r²SCAN single point (22 atoms, 3×3×3 k-mesh): 5 s on 4 vCPUs (AMD EPYC).", "Our DFT code, HSE06 single point (22 atoms, 16 k-points): 23 s on 16 vCPUs (AMD EPYC).", "Our DFT code, r²SCAN single point with band energies (22 atoms, 4×4×4 k-mesh, bands at 4 k-points): 12 s on 4 vCPUs (AMD EPYC).", "Our DFT code, r²SCAN DFPT Γ-point phonons, permittivity and Born charges with their ground state (22 atoms, 3×3×3 k-mesh, further k-points of its own for the field's response): 35 s on 16 vCPUs (AMD EPYC).", "pydefect, finite-size charge corrections, 20 runs: 2 to 5 s each on 4 vCPUs (AMD EPYC), summing to 56 s.", "Its runs, timed or not, include those on the perfect crystal, and any on an element, but not those behind its hull of competing phases."]}}